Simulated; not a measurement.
{"formula": "TiS", "space_group": "I4_1md", "property": "relaxed structure and formation energy", "method": {"name": "r²SCAN", "program": "dft", "known_error": "On compounds other than oxides and halides in our tests, it missed measured formation enthalpies by 0.06 eV per atom and volumes by 1.6% on average. Its competing phases and elements may have used any of our builds. Put on one zero, their energies agreed within 0.13 meV per atom in nine of ten, but about one magnetic run in fifty ended in another state."}, "notes": ["A learned potential took the relaxation's first steps, and DFT finished it. No distortion of lower symmetry was looked for, except any that an order of spins or orbitals brings, so the crystal may be unstable against one.", "The hull is built from a list of measured and predicted phases of these elements, in the same method. Most of those were relaxed by a learned potential and then loosely by DFT, which in a few left the potential's cell as it was.", "In our tests the cohesive energies of 22 transition metals missed by 0.4 eV per atom on average, and a compound carries its elements' errors in proportion.", "The formation energy is relative to ω-Ti (lower in r²SCAN than its usual form) and orthorhombic S₈."], "caution": "Some of these results are doubtful; see the notes after them.", "values": {"formation_energy_eV_per_atom": -1.641, "energy_above_hull_meV_per_atom": 9, "cohesive_energy_eV_per_atom": 5.46, "band_gap_eV": 0.0, "states_at_fermi_level_per_eV_per_atom": 0.05, "unenhanced_sommerfeld_coefficient_mJ_per_K2_per_mol_of_atoms": 0.12, "density_g_per_cm3": 4.48, "volume_Å3_per_atom": 14.8, "magnetic_order": "none", "dimensions_of_bonding": 3, "is_polar": true, "nearest_neighbours_Å": {"Ti–S": 2.48}, "neighbours": {"Ti": "6 S at 2.48 Å and 8 Ti (4 at 3.23 and 4 at 3.26 Å) [TiS₆ trigonal prism]", "S": "6 Ti at 2.48 Å"}, "lowest_mixture_of_other_formulas": [{"formula": "Ti3S4", "space_group": "P6_3/m", "share_of_atoms": 0.7, "formation_energy_eV_per_atom": -1.663, "structure_is_by_analogy": true}, {"formula": "Ti2S", "space_group": "Pnnm", "share_of_atoms": 0.3, "formation_energy_eV_per_atom": -1.209, "structure_is_from": "the Materials Project"}], "energy_above_that_mixture_meV_per_atom": -114}, "measured": ["Measured on TiS (rhombohedral, high temperature form): density 4.5 g/cm³.", "Measured on TiS (hexagonal, P63/mmc): density 4.46 g/cm³ (theoretical density).", "Measured on TiS (P63/mmc): formation enthalpy -65 kcal/mol (298 K).", "Measured on TiS (P63/mmc): formation enthalpy -269.8 kJ/mol (thermochemical tables of Kubaschewski et al.).", "Measured on TiS (R-3m): volume 14.86 Å³/atom (diffraction)."], "structure": {"cell": {"a": 3.23, "c": 11.348}, "sites": [["Ti", "4a", 0, 0, 0], ["S", "4a", 0, 0, 0.416]], "relaxed_in": "r²SCAN", "before_relaxation": {"source": "a calculated one from the Alexandria database", "space_group": "I4_1md", "cell": {"a": 3.235, "c": 11.357}, "sites": [["Ti", "4a", 0, 0, 0], ["S", "4a", 0, 0, 0.416]]}}, "notes_on_the_results": {"notes": ["The states at the Fermi level are averaged over about 0.1 eV. Its bands overlap so little that this average may be what gives it most of them, so they and the Sommerfeld coefficient are only rough.", "Through its 6 S, Ti shares faces with 2 Ti, edges with 6 Ti, and corners with 12 Ti (Ti–S–Ti 135 to 136°).", "The crystal lies 9 meV per atom above another structure of this formula, one from the Materials Project in space group P-6m2. That structure has a formation energy of −1.651 eV per atom and 14.8 Å³ per atom, and is listed with 2 atoms in its primitive cell. On its own mesh of k-points, that structure's gap is zero in r²SCAN. The Materials Project or the COD lists a sample in that space group.", "No lower state came from starting with parallel spins.", "It has no gap, as the valence and conduction bands overlap, by at least 0.08 eV.", "Its bands, in r²SCAN, touch or overlap only slightly, and that functional can close a real gap."]}, "run_times": {"relaxation_and_ground_state": ["The learned potential PET-MAD, first guess at the structure, which DFT may not use (4 atoms): 9 s on 4 vCPUs (Intel Xeon).", "r²SCAN single point, 4 runs (4 atoms): from 5 s (147 k-points, spin-polarised) to 8 s (512 k-points, spin-polarised, light settings) on 4 vCPUs (AMD EPYC), summing to 25 s.", "r²SCAN relaxation, 2 runs (4 atoms): 8 s (400 k-points, 5 steps) and 8 s (800 k-points, 4 steps) on 4 vCPUs (AMD EPYC).", "r²SCAN relaxation (4 atoms, 3,888 k-points, 3 steps): 10 s on 16 vCPUs (AMD EPYC).", "r²SCAN single point with band energies, 3 runs (4 atoms, 800 k-points): from 7 s (bands at 10 k-points) to 14 s (bands at 278 k-points) on 4 vCPUs (AMD EPYC), summing to 29 s.", "r²SCAN single point with band energies (4 atoms, 800 k-points, bands at 1,068 k-points): 14 s on 16 vCPUs (AMD EPYC).", "Together these used 12 vCPU-minutes."]}}